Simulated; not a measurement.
{"formula": "HfTiMn2Ir2Al2", "space_group": "P-4m2", "property": "magnetic ground state among collinear orders", "method": {"name": "r²SCAN", "program": "dft", "known_error": "On insulators without a U in our tests, it told rightly whether a magnet has a net moment or is an antiferromagnet in 124 of 135, missed measured ordered moments by 0.4 μB on average, and gave an order to 9 of 22 that really have none. Its competing phases and elements may have used any of our builds. Put on one zero, their energies agreed within 0.13 meV per atom in nine of ten, but about one magnetic run in fifty ended in another state."}, "notes": ["The moments are spins alone, and a site's is that within a sphere whose radius is about 0.4 of its atom's shortest bond.", "The values with spin–orbit coupling rest on a further run, with no atom moved and the spins started along c. All the others leave it out."], "caution": "Some of these results are doubtful; see the notes after them.", "values": {"magnetic_order": "antiferromagnetic", "kind_of_order_is_decided_in_this_method": true, "net_moment_μB_per_formula_unit": 0.0, "site_moments_μB": {"Mn": [3.68, -3.68]}, "with_spin_orbit": {"sizes_of_spin_moments_μB": {"Mn": 3.67}}, "without_it_on_the_same_k_points": {"sizes_of_spin_moments_μB": {"Mn": 3.67}}, "list_of_orders": [{"order": "spins opposed in all of the Mn–Mn pairs at 4.30 Å, none at 4.35 Å and none at 6.38 Å", "energy_meV_per_magnetic_atom": -175}, {"order": "the ground state's order (spins opposed in 3/4 of the Mn–Mn pairs at 4.30 Å, half at 4.35 Å and none at 6.38 Å)", "energy_meV_per_magnetic_atom": -172}, {"order": "spins opposed in half of the Mn–Mn pairs at 4.30 Å, all at 4.35 Å and none at 6.38 Å", "energy_meV_per_magnetic_atom": -158}, {"order": "spins opposed in half of the Mn–Mn pairs at 4.30 Å, all at 4.35 Å and all at 6.38 Å", "energy_meV_per_magnetic_atom": -139}, {"order": "parallel spins on Mn with Ti opposed", "energy_meV_per_magnetic_atom": 0}]}, "structure": {"cell": {"a": 4.355, "c": 6.382}, "sites": [["Hf", "1a", 0, 0, 0], ["Ti", "1c", 0.5, 0.5, 0.5], ["Mn", "2g", 0, 0.5, 0.2628], ["Ir", "2g", 0, 0.5, 0.7405], ["Al", "1b", 0.5, 0.5, 0], ["Al", "1d", 0, 0, 0.5]], "relaxed_in": "r²SCAN", "starting_structure": "a calculated one from the Open Quantum Materials Database"}, "ground_state": {"method": "r²SCAN", "program": "dft", "energy_above_hull_meV_per_atom": 26}, "notes_on_the_results": {"notes": ["By their coarse meshes of k-points, the list's energies can be several meV off.", "Spins are opposed in 3/4 of the Mn–Mn pairs at 4.32 Å and in half at 4.36 Å.", "This is the lowest state found from ten collinear starts. The list's distances and energies, per Mn, are from rougher runs with fewer k-points, on the structure relaxed from parallel spins. With the two compared states relaxed and with the full k-points, this state lies 197 meV per Mn below the state whose large Mn spins are parallel. The order that is lowest in the list ends 13.0 meV per Mn above this one. The list leaves out further states, from −104 up.", "In its magnetic order, a distortion strains the crystal by up to 2.7%, which is averaged out in the structure that is given.", "The ground state's band edges weren't searched for again with spin–orbit coupling, so its gap with that may be too wide.", "Calculated moments can open a gap as narrow as this crystal's in one that is really a metal, as r²SCAN's do in TaSe₂, though a real gap may also be wider."]}}